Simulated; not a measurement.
{"formula": "ScMnRuSi2", "space_group": "I-4m2", "property": "optical response and colour of a metal", "method": {"name": "r²SCAN", "program": "dft", "known_error": "In our tests on 21 metals, its reflectance near 633 nm missed the measured one by 4 percentage points in the median, but by 19 to 28 in copper, TiN and AuAl₂, and in an earlier test by 38 in VN."}, "notes": ["The spectrum is that of independent particles, without local fields or spin–orbit coupling. The free electrons' damping isn't calculated, but taken as 0.1 eV. The transitions between bands are smeared by 0.1 eV, and their lifetimes, which would smooth peaks and dips, are left out.", "A reflectance is a flat surface's at normal incidence, and the colour is that of its mirror reflection in daylight. They and ε are means over polarisations. The film is free-standing and has that mean ε, and the sunlight is AM1.5G. The sphere is far smaller than the wavelength, and a value for a range is a mean over photon energy.", "These are the figures of the magnetic order that is given, and can change much with that order. The plasma energy and colour can be far off if the moments are false.", "The lowest plasmon is taken as the first energy at which ε₁ rises through zero with an ε₂ under 2, or under 5 if that zero is sharp. The strongest peak of energy loss can lie far higher. Over 8 eV ε₁ often grazes zero, so the plasmon can be many eV wide, and another zero could have counted. Its energy hasn't been tested against measurement.", "The remaining notes are on the crystal's structure and ground state.", "r²SCAN can give a metal moments that are too large, or that the real one lacks, and can choose the wrong order."], "values": {"unscreened_plasma_energy_of_free_electrons_eV": 3.78, "least_unscreened_plasma_energy_over_polarisations_eV": 3.6, "polarisation_of_plasmon_and_onset": "along c", "lowest_plasmon_eV": 17.73, "interband_onset_eV": null, "reflectance_percent": {"450 nm": 49, "550 nm": 50, "633 nm": 54, "650 nm": 54}, "permittivity_at_633_nm": {"ε1": 1.3, "ε2": 22}, "interband_ε2": {"0.5 eV": 22, "0.75 eV": 20, "1 eV": 24, "1.25 eV": 32, "1.5 eV": 26, "2 eV": 21, "3 eV": 14, "5 eV": 8.8}, "colour_CIELAB": {"L*": 77, "a*": 2, "b*": 2, "C*": 3}, "sunlight_absorbed_by_an_opaque_piece_percent": 46, "daylight_through_a_10_nm_film_percent": 24, "width_of_hyperbolic_range_eV": 0.0, "absorption_of_a_small_sphere_in_water_um2_per_um3": {"400 to 700 nm": 15, "700 to 1350 nm": 4.5}, "mean_interband_ε2_from_800_to_2500_nm": 25}, "structure": {"cell": {"a": 3.88, "c": 10.178}, "sites": [["Sc", "2a", 0, 0, 0], ["Mn", "2c", 0, 0.5, 0.25], ["Ru", "2d", 0, 0.5, 0.75], ["Si", "4e", 0, 0, 0.3848]], "relaxed_in": "r²SCAN", "starting_structure": "a calculated one from the Alexandria database"}, "ground_state": {"method": "r²SCAN", "program": "dft", "energy_above_hull_meV_per_atom": 18, "magnetic_order": "ferromagnetic"}, "notes_on_the_results": {"notes": ["The free electrons' plasma energy is 3.78 eV (3.6 across c and 4.1 along c). The plasmon is given for light polarised along c, where the crystal conducts best. That polarisation's ε₁ first rises through zero at 0.82 eV, but with an ε₂ of 23 that is too damped to count as a plasmon. The lowest zero that is sharp, or has little loss, is the plasmon at 17.73 eV.", "Up to 8 eV, the mean ε₂ of the transitions between bands has a local peak of 32 at 1.2 eV. For light polarised along c, the ε₂ of the transitions between bands is already over 1 at 0.3 eV, the lowest energy that is looked at, so no onset is given. A clear window, in which it stays under 1 just above the plasmon, is looked for only where the plasmon lies under 5 eV.", "At 633 nm, depending on the polarisation, it reflects 55% across c and 53% along c, a contrast of 2 points.", "The absorption of a small sphere of it in water has no strong, clear peak between 0.5 and 5 eV, but rises to 50 μm² per μm³ by 5 eV. The sphere's plasmon needs ε₁ near −3.5 and a small ε₂.", "From 5.62 eV to 6.25 eV, ε₁ is negative for one polarisation and positive for another, and that is the widest of several such stretches. But to count as hyperbolic it has to be larger in size than ε₂ in both, and no such range is 0.05 eV wide. Within that stretch it comes nearest at 5.82 eV, where ε is −1.0 + 8.0i across c and 0.93 + 7.0i along c."]}, "run_times": {"this_property": ["r²SCAN single point with independent-particle optics (5 atoms, 1,125 k-points, 66 bands, k·p interpolation between the k-points, spin-polarised): 1.9 min on 4 vCPUs (AMD EPYC)."]}}